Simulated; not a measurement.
{"step": "SiH2Cl2* → SiH2Cl* + Cl*", "covered_by": "iPr-dad*, 1 in the cell, or 0.6 a nm²", "abbreviations": {"iPr-dad": "1,4-diisopropyl-1,4-diazabutadiene, C8H16N2"}, "face": "CoSi(100)", "about": "Part of a network of reactions for the thermal atomic layer deposition of CoSi on itself. The slab was cut from the crystal at rev-vdW-DF2's lattice (a = 4.419 Å), and is 7.5 Å thick, with its lowest 50% of atoms held and Co and Si outermost. In rev-vdW-DF2 it had the lowest surface energy, by only 1 to 3%, of 29 endings of 6 low-index faces that aren't polar, each in its smallest cell, at chemical potentials midway between those of the film's equilibria with its two neighbouring solids. In rev-vdW-DF2's tests of this slab with Cl, CO and an adatom, a finer k-mesh than the energies' moved an energy of adsorption by up to 0.008 eV (0.5%), a wider cell (where the site was the same) by 0.005 eV (0.3%), and more held layers by 0.01 eV (0.7%), where the percentages are of those energies' mean size. The clean slab has no moment in rev-vdW-DF2, but r²SCAN+rVV10 has a magnetic state that is 20 meV an atom lower, which isn't used.", "method": "Plane-wave PAW DFT in our DFT code. rev-vdW-DF2 made the structures and vibrations, from starts that learned potentials proposed, and r²SCAN+rVV10, optB88-vdW and RPBE are single points on those structures. optB88-vdW is close kin to rev-vdW-DF2, so their agreement shows little. RPBE has no dispersion, so it binds large fragments too weakly, to the slab and to each other. A star marks what is adsorbed. Energies are electronic, with no zero-point energy unless they say so. PET-MAD ran with D3 dispersion. The slab is Co64Si64, with its lowest 64 atoms held, in a cell of 1.56 nm² by 25 Å, with a dipole correction. Its k-mesh is 2×2 shifted for structures and 2×2 shifted for energies, which are extrapolated from a Gaussian smearing of 0.2 eV. Each energy had a search for lower electronic states. rev-vdW-DF2's also tested for a magnet, and the other methods have spin only where it found one. In a bond or a structure the slab's atoms are marked (s) and the layer's (l), and z is from the slab's highest atom under the layer alone. Atoms count as bonded within 1.22 times the sum of their covalent radii plus 0.1 Å, and hollows of different stacking aren't told apart. Wavenumbers are with the slab held still, so by the reduced mass the stretch of a bond to one of its atoms is too low, by up to about half where that atom is much the lighter. The layer is held still too, so the stretch of a heavy atom's bond to one of its light atoms can be several times too low. The layer's copies are spectators, and whatever the equation names is added to them. Every structure has that same count, which stay whole on the slab but are arranged anew, and its energy is taken against the layer alone, as its own search arranged it, which needn't be the lowest way. What is added can squeeze the spectators into the rest of a small cell, which can cost more than on a wide face at this coverage. Only a metal atom that is added, bare or in a complex, may bond to spectators, and not if one of its ligands is their like. Any other bond to one counts as another species, and so as another step. Whether such a layer would form, or last at a process's temperature, isn't tested here. Each reactant and product is at its lowest found, in a cell of its own with the whole layer. But SiH2Cl2* was sought by landing the free molecule, so a lower form may lie behind a barrier. A path may pass through such a form, and the values still count from the given one.", "the_layer_alone_in_rev-vdW-DF2": {"copies_by_their_bonds": {"C to 1 Co; C to 1 Co and 1 Si; N to 1 Co and 1 Si; N to 1 Si": 1}}, "search": "The learned potential PET-MAD began 18 scans and 40 guesses with the bonds half made, tried tops in 64 further arrangements of the spectators, and refined the lowest. Another search began from a low pose of SiH2Cl2* that DFT had relaxed, and DFT also tried pulling that apart. DFT tried only the lowest few paths, and a lower one may exist. Moves between sites, of the spectators too, are taken to be faster than the step.", "known_errors": ["Against 15 barriers of small molecules on Ru, Rh, Ir and NiAl, derived from measurements (three are those of functionals that match molecular beams, one of them RPBE), the mean absolute error was 0.41 eV (46% of the mean size) in rev-vdW-DF2, 0.50 (55%) in r²SCAN+rVV10, 0.35 (39%) in optB88-vdW and 0.16 (18%) in RPBE. On average rev-vdW-DF2 put the 7 from the gas 0.56 eV (77%) too low, the 5 splittings on the surface 0.29 eV (31%) too low and the 3 recombinations 0.28 eV (22%) too high. In rev-vdW-DF2, 29 differences between them of over 0.2 eV (0.87 on average) were 58% off, and 86% had the right sign. So rev-vdW-DF2 missed our pass mark (0.2 eV and 25%, with differences under 50% off and 85% right in sign). RPBE met it. Trends between faces are barely tested. No measured case had a halogen, a precursor or a large ligand, or was on Mo or a silicide.", "That check is of clean faces. Among spectators only two values were checked, water's binding among O on Ru and CO's barrier to burning among O on Rh (with 0.44 of a layer, against the measured 0.5), and the mean absolute error was 0.18 eV (20% of the mean size) in rev-vdW-DF2, 0.33 (37%) in r²SCAN+rVV10, 0.18 (21%) in optB88-vdW and 0.27 (30%) in RPBE. These are too few for a pass.", "A lower arrangement may exist. A fragment that is no step's reactant has seldom had such a start.", "Of 161 random states and tops on covered faces, a search twice as long from another seed found one lower by over 0.1 eV for 29 (18%), by 1.12 eV at most, and only a higher one for 25. It found one for 1 of the 2 that had none.", "In 14 random cases with no spin in the narrower cells, VASP's r²SCAN+rVV10 gave the saddles' heights over their two ends within 0.008 eV of this program's on average (1.0% of their mean size), and 0.04 eV at worst."], "outcome": "The top is a saddle that was converged on DFT's forces, with a negative curvature along its mode. DFT relaxations from its two sides gave the structures before and after it. Those could stop at 0.05 eV/Å, so either may be a shelf and no true minimum.", "top_above_the_reactants_eV": {"covered": {"rev-vdW-DF2": 0.48, "r²SCAN+rVV10": 0.48, "optB88-vdW": 0.48, "RPBE": 0.68, "range": "0.20 eV, 38% of their mean size (0.00 eV without RPBE)"}}, "top_above_the_free_molecule_eV": {"covered": {"rev-vdW-DF2": -1.45, "r²SCAN+rVV10": -1.65, "optB88-vdW": -1.42, "RPBE": -0.19, "range": "1.46 eV, 124% of their mean size (0.23 eV without RPBE)", "signs": "agree"}, "clean": {"rev-vdW-DF2": -1.24, "r²SCAN+rVV10": -1.42, "optB88-vdW": -1.19, "RPBE": -0.34}}, "top_above_the_products_eV": {"covered": {"rev-vdW-DF2": 0.73, "r²SCAN+rVV10": 0.84, "optB88-vdW": 0.61, "RPBE": 0.59, "range": "0.25 eV, 36% of their mean size (0.23 eV without RPBE)"}, "clean": {"rev-vdW-DF2": 0.62, "r²SCAN+rVV10": 0.74, "optB88-vdW": 0.48, "RPBE": 0.43}}, "reaction_energy_eV": {"covered": {"rev-vdW-DF2": -0.24, "r²SCAN+rVV10": -0.36, "optB88-vdW": -0.13, "RPBE": 0.09, "range": "0.45 eV, 220% of their mean size (0.23 eV without RPBE)", "signs": "differ, but only by RPBE's"}}, "rise_of_the_top_from_the_clean_face_eV": {"rev-vdW-DF2": -0.2, "r²SCAN+rVV10": -0.23, "optB88-vdW": -0.22, "RPBE": 0.15, "range": "0.38 eV, 190% of their mean size (0.03 eV without RPBE)", "signs": "differ, but only by RPBE's"}, "entrance": "PET-MAD pressed the molecule through the layer onto the slab and lifted it off in several ways, and DFT relaxed only the highest point of the lowest one or two, with the height of its centre held and springs that keep its bonds from stretching far, which can raise it. A point whose layer then moved by over 0.8 Å is passed over, so the easiest way in may be lower. It lay 5.6 Å from the slab, and at -0.05 eV against the free molecule in rev-vdW-DF2. So no clear barrier over the gas was seen, but the potential may hide one further in. The layer moved by up to 0.3 Å in that relaxation, so a point further in may lie higher.", "rates": {"about": "By transition-state theory, at kT/h over the highest in free energy of the top and the two sides, with no tunnelling, diffusion or count of equivalent paths. Where two fragments meet, a constant is per site, and is to be multiplied by both coverages. The adsorbate's atoms vibrate harmonically on a rigid slab, with imaginary modes and those under 50 cm⁻¹ raised to that, which understates the entropy of what is loosely bound. They leave out the layer's own vibrations and the entropy of its arrangements.", "°C": [200, 300, 400], "forward": {"rev-vdW-DF2_zero_point_change_to_the_top_eV": -0.01, "rev-vdW-DF2_prefactor_over_the_top_at_300_°C_per_s": "4.2e+12", "log10_rate_constant_per_s": {"rev-vdW-DF2": [7.5, 8.4, 9.1], "r²SCAN+rVV10": [7.6, 8.5, 9.1], "optB88-vdW": [7.5, 8.4, 9.1], "RPBE": [5.5, 6.7, 7.6], "range": [2.1, 1.8, 1.5], "range_without_RPBE": [0.1, 0.1, 0.0]}}, "backward": {"rev-vdW-DF2_zero_point_change_to_the_top_eV": 0.03, "rev-vdW-DF2_prefactor_over_the_top_at_300_°C_per_s": "3.8e+12", "log10_rate_constant_per_s": {"rev-vdW-DF2": [4.6, 6.0, 6.9], "r²SCAN+rVV10": [3.4, 5.0, 6.1], "optB88-vdW": [5.8, 7.0, 7.8], "RPBE": [6.1, 7.2, 8.0], "range": [2.7, 2.2, 1.9], "range_without_RPBE": [2.4, 2.0, 1.7]}}, "from_the_gas": {"about": "Of an ideal gas that is trapped at every collision, and then either leaves or takes this step, on 15 sites a nm². It assumes a free way to where the path begins, which may be a ready hole in the layer, so the real chance may be orders of magnitude lower.", "collisions_per_site_and_s_at_10_Pa": [8000.0, 7300.0, 6700.0], "log10_chance_per_collision_if_the_way_in_is_free": {"rev-vdW-DF2": [0.0, 0.0, 0.0], "r²SCAN+rVV10": [0.0, 0.0, 0.0], "optB88-vdW": [0.0, 0.0, 0.0], "RPBE": [-2.7, -2.9, -3.0], "range": [2.7, 2.9, 3.0], "range_without_RPBE": [0.0, 0.0, 0.0]}}}, "in_rev-vdW-DF2": {"apart": {"SiH2Cl2*": "Si to 1 Co; H to 1 Co; Cl to 1 Co", "Cl*": "Cl to 1 Co", "SiH2Cl*": "Si to 2 Co and 3 Si; H to 1 Co; Cl to 1 Co"}, "along_the_path": {"before": {"eV_against_the_top_on_the_structures_mesh": -0.11, "parting_Si2–Cl5_Å": 2.34, "bonded": "Si to 1 Co and 1 Si; H to 1 Co; Cl to 1 Co"}, "top": {"eV_against_the_top_on_the_structures_mesh": 0.0, "parting_Si2–Cl5_Å": 2.75, "bonded": "Si to 1 Co and 1 Si; H to 1 Co; Cl to 1 Co"}, "after": {"eV_against_the_top_on_the_structures_mesh": -0.29, "parting_Si2–Cl5_Å": 4.43, "bonded": "Si to 1 Co and 1 Si; H to 1 Co; Cl to 1 Co and 1 Si"}}, "at_the_top": {"bonds_to_the_slab_Å": {"Si2–Co(s)": [2.26], "Si2–Si(s)": [2.44], "H3–Co(s)": [1.54], "Cl5–Co(s)": [2.29]}, "own_bonds_Å": {"Cl1–Si2": 2.1, "Si2–H3": 1.75, "Si2–H4": 1.49}, "bader_charge_e": -0.53, "bader_charges_e": {"Cl1": -0.75, "Si2": 1.79, "H3": -0.4, "H4": -0.62, "Cl5": -0.55}, "work_function_eV": {"the_layer_alone": 3.91, "with_it": 4.34}, "wavenumbers_cm-1": "38i 44 80 112 132 182 218 291 452 482 665 742 972 1760 2165", "moment_of_the_cell_μB": {"the_layer_alone": 0.19, "with_it": 0}, "to_the_nearest_spectators_Å": ["Cl5–H(l) 2.57"], "structure_Å": "Cl1 0.00 0.00 3.34; Si2 1.37 0.75 1.94; H3 0.49 2.18 1.47; H4 2.43 1.43 2.72; Cl5 3.14 -1.34 2.21; Si(s) 1.57 -0.54 -0.12; Co(s) 0.64 1.67 0.02; Co(s) 3.70 -1.52 0.00; H(l) 5.62 -0.70 1.99"}}, "notes": ["Some of the clean face's values are from a cell of another width."], "doubts": ["Some of these results are doubtful; see the notes after them."], "notes_on_the_results": {"doubts": ["SiH2Cl2* has a moment, but r²SCAN+rVV10 would make the whole slab a magnet. So that method ran without spin, and its energy includes rev-vdW-DF2's change with spin, of -0.00 eV.", "In rev-vdW-DF2 2 of 6 starts of SiH2Cl2* didn't stay as they were. The lowest of those became SiHCl2* + H*, 0.31 eV above the given state, which may be short-lived.", "Cl* has a moment, but r²SCAN+rVV10 would make the whole slab a magnet. So that method ran without spin, and its energy includes rev-vdW-DF2's change with spin, of -0.00 eV.", "The layer alone has a moment, but r²SCAN+rVV10 would make the whole slab a magnet. So that method ran without spin, and its energy includes rev-vdW-DF2's change with spin, of -0.00 eV."]}, "run_times": ["a search for a fragment's layers with the learned potential PET-MAD (284 atoms): 8,229 s on 16 vCPUs (AMD EPYC).", "anneals by molecular dynamics, and relaxations with a learned potential, and not DFT (154 atoms): 117 s on one shared H100.", "relaxations with a learned potential, and not DFT (154 atoms): 3 s on one shared H100.", "rev-vdW-DF2 relaxation of a slab in our DFT code, 5 runs (154 atoms): 309 to 691 s each on 16 vCPUs (AMD EPYC).", "rev-vdW-DF2 single point on a slab in our DFT code, with a search for lower electronic states, 4 runs (154 to 159 atoms): 78 to 3,207 s each on 16 vCPUs (AMD EPYC, Intel Xeon).", "a search for a fragment's poses with the learned potential PET-MAD (133 atoms): 1,184 s on 16 vCPUs (AMD EPYC).", "a search for a step's saddles with the learned potential PET-MAD, 3 runs (133 to 159 atoms): 2,048 to 2,532 s each on 16 vCPUs (AMD EPYC, Intel Xeon).", "a search for a fragment's poses among spectators with the learned potential PET-MAD (159 atoms): 1,270 s on 16 vCPUs (Intel Xeon).", "rev-vdW-DF2 search for a saddle and its ends in our DFT code, with the learned potential PET-MAD choosing the steps, 3 runs (159 atoms): 1,591 to 8,218 s each on 16 vCPUs (AMD EPYC, Intel Xeon).", "r²SCAN+rVV10 single point on a slab in our DFT code, with a search for lower electronic states, 2 runs (154 to 159 atoms): 317 to 357 s each on 16 vCPUs (Intel Xeon).", "optB88-vdW single point on a slab in our DFT code, with a search for lower electronic states, 2 runs (154 to 159 atoms): 73 to 1,054 s each on 16 vCPUs (AMD EPYC, Intel Xeon).", "RPBE single point on a slab in our DFT code, with a search for lower electronic states, 2 runs (154 to 159 atoms): 95 to 1,480 s each on 16 vCPUs (Intel Xeon).", "rev-vdW-DF2 force constants of an adsorbate by finite differences in our DFT code (159 atoms): 1,454 s on 16 vCPUs (Intel Xeon)."]}